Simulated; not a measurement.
{"material": "amorphous SiO₂/largely crystalline HfO₂ with an oxide layer of U", "family": "dipole layers between amorphous silica and largely crystalline hafnia", "design": {"dopant": "U", "codopant": null, "share": 50}, "added_cations_1e14_per_cm2": {"U": 7.26}, "method": "Learned potentials made this structure. NEP89 quenched the two films, and PET-MAD relaxed them, and then, with every mass set to 25 u, melted the middle of the stack at 5000 K, held it at 3200 K for 4.5 ps, cooled it to 1400 K in 9 ps and then to 100 K, and relaxed it. r²SCAN at 500 eV (PAW, Γ point, dipole correction) then relaxed it for up to 12 steps, towards 0.12 eV/Å. Atoms tagged 0 stayed where the potentials put them, and those tagged 2 moved as one body. The undoped stacks' and crystalline oxides' values were calculated beforehand in the DFT code, with the same PAW files. A threshold shift is the vacuum step of a blank, which is the same stack with a layer of HfO₂, less this stack's.", "check_against_measurements": "This method missed its check: for six elements, differences between mean shifts were 0.32 V off, where 0.25 was allowed and predicting no change gives 0.44. That supports a large change's direction, and not its size. The other quantities are unchecked. No measured shift was compared for U.", "limits": "There is no silicon channel, gate metal or fixed charge, and the layer was put at the interface by hand. The potentials have no explicit long-range electrostatics. PET-MAD's energies favour large dipoles more than r²SCAN's do, so it probably exaggerates differences between layers. The slab's free faces can set its gap. The melt's height is fixed by an assumed volume for each oxide, which the added thickness mostly repeats.", "note": "This is one small glass. Its step scatters from glass to glass by 0.6 to 1.2 V, depending on the layer, so only the mean of many is a prediction. A state's shares are as the DFT code divides it among the atoms, and another division would give other shares.", "zero_of_the_shifts": "The blank only adds HfO₂ to HfO₂, which should shift nothing, yet its vacuum step lies 0.26 ± 0.05 V from that of the stack with no layer, for an unknown cause. So the zero of these shifts is unsure by about that much, and those from the blank were mostly more negative than the measured ones.", "threshold_shift_of_all_cells_V": {"mean": -0.264, "standard_error": 0.067, "cells": 119, "mean_from_the_stack_with_no_layer": -0.005}, "r2SCAN": {"vacuum_step_hafnia_less_silica_eV": -1.248, "slab_gap_eV": 1.207, "highest_filled_state_shares": {"Si": 0.0, "O": 0.96, "Hf": 0.04, "U": 0.0}, "lowest_empty_state_shares": {"Si": 0.0, "O": 0.1, "Hf": 0.0, "U": 0.9}, "threshold_shift_V": -0.617, "largest_force_left_eV_per_angstrom": 0.088, "dopants": {"U": {"effective_coordination_number": 4.57, "oxygen_bond_angstrom": 2.02, "share_of_its_oxygens_on_Si": 0.34, "share_of_its_oxygens_on_Hf": 0.42}}, "Si_O_Si_bridges": 38, "oxygens_on_one_Si": 20, "O_O_bonds": 0}, "structure_from_the_learned_potentials": {"cell_angstrom": [10.5, 10.5, 31.0], "elements": "Si O O O O Si O Si O O O O O O O O Si O O O O Si Si O Si Si Si Si O O O O O O O O O Si O O O Si Si O O O Si O Si Si Si Si O O Si O O O O O O O Si Si O O Si Si O Si O O O O O O O Hf O O O O O O Hf Hf Hf Hf Hf Hf Hf O O Hf Hf Hf Hf Hf Hf Hf Hf Hf Hf O O O O O Hf O O O Hf O O Hf O O O O O O O O O O O O O Hf O O Hf O O O O O Hf O O O O O O O O O O O U U U O O O O O U O O U O U O O O O O U O O U O O O", "tags": "00000110011001011111111110001000100000011011111001110100100101001111111022111212111212111222212111111221221221112122111222122212221122221112211211111111111111111111111111111111", "positions_angstrom": [[9.438, 1.567, 7.514], [3.667, 6.087, 7.674], [10.252, 8.343, 5.894], [7.912, 2.169, 7.667], [0.241, 3.894, 8.795], [6.536, 7.9, 13.229], [0.397, 2.482, 20.215], [0.986, 3.529, 7.422], [6.335, 0.138, 7.429], [7.291, 4.992, 10.438], [5.009, 0.677, 11.383], [3.45, 8.221, 9.197], [4.907, 9.695, 5.537], [1.177, 1.826, 11.123], [9.073, 8.654, 8.393], [1.637, 3.854, 12.589], [2.667, 2.238, 14.796], [3.317, 7.542, 14.196], [1.306, 5.934, 10.407], [6.271, 6.703, 12.153], [8.173, 2.445, 10.908], [6.628, 6.464, 10.593], [8.437, 6.864, 20.913], [2.196, 3.536, 17.774], [0.006, 5.162, 9.814], [6.342, 1.71, 7.784], [2.511, 9.424, 8.607], [1.383, 8.343, 6.097], [9.42, 3.659, 15.043], [2.467, 2.821, 7.544], [5.47, 8.047, 7.477], [5.261, 2.635, 6.968], [5.831, 3.204, 11.647], [9.355, 0.16, 6.734], [1.267, 4.969, 6.748], [10.402, 2.577, 6.658], [9.43, 6.233, 9.134], [3.481, 10.419, 5.949], [10.253, 1.352, 8.908], [1.679, 10.239, 9.705], [5.339, 6.47, 9.637], [2.72, 5.62, 6.427], [1.181, 6.978, 17.258], [8.049, 8.426, 13.392], [5.761, 1.976, 9.289], [0.581, 8.041, 16.214], [2.371, 2.562, 11.906], [7.583, 8.795, 6.148], [6.082, 9.27, 6.613], [5.027, 2.15, 10.712], [5.908, 0.199, 12.636], [9.133, 7.718, 9.696], [2.229, 6.995, 5.663], [9.742, 0.188, 11.052], [9.071, 9.065, 6.805], [2.196, 9.582, 5.378], [0.212, 5.675, 17.293], [1.453, 8.596, 7.703], [3.56, 4.339, 5.761], [7.596, 7.691, 10.217], [3.37, 10.364, 7.589], [10.19, 8.039, 10.85], [4.518, 7.212, 8.486], [3.714, 2.834, 6.448], [7.476, 0.319, 12.265], [4.995, 5.662, 16.082], [8.728, 1.191, 11.812], [7.338, 3.74, 11.452], [2.942, 1.816, 13.235], [0.496, 0.729, 10.175], [3.514, 2.741, 10.768], [3.457, 1.497, 5.518], [0.148, 9.725, 23.595], [3.652, 1.951, 23.803], [2.514, 8.547, 11.634], [5.398, 8.593, 21.938], [5.554, 7.829, 17.695], [7.151, 0.479, 25.184], [5.502, 0.573, 21.139], [7.147, 9.725, 23.597], [8.297, 8.41, 16.492], [9.027, 6.87, 19.414], [1.898, 3.292, 22.073], [5.399, 6.886, 25.615], [7.316, 4.209, 21.431], [3.65, 0.477, 25.182], [9.064, 5.252, 18.2], [7.09, 9.762, 21.436], [2.211, 7.283, 20.437], [1.899, 8.316, 24.08], [8.9, 3.069, 24.099], [8.898, 4.443, 25.568], [1.901, 1.629, 25.619], [6.912, 9.37, 17.683], [5.4, 8.316, 24.079], [5.144, 1.868, 19.538], [9.916, 1.785, 16.115], [1.882, 1.997, 19.04], [5.333, 7.196, 19.655], [3.508, 4.376, 21.477], [3.784, 9.827, 21.376], [7.149, 5.736, 25.194], [3.649, 5.736, 25.193], [3.277, 9.106, 16.741], [8.899, 6.885, 25.614], [5.398, 9.69, 25.546], [3.934, 6.274, 21.019], [1.897, 4.443, 25.568], [5.4, 3.068, 24.1], [9.051, 5.69, 21.856], [9.088, 3.052, 17.691], [9.049, 4.19, 19.908], [0.149, 5.735, 25.192], [1.457, 5.473, 20.844], [3.647, 4.476, 23.614], [0.15, 0.479, 25.182], [6.078, 3.62, 15.027], [8.527, 8.253, 21.767], [2.082, 8.638, 21.86], [0.148, 4.477, 23.613], [5.399, 4.444, 25.568], [7.15, 4.478, 23.613], [3.158, 0.682, 19.921], [0.15, 1.954, 23.804], [8.902, 9.688, 25.547], [1.898, 6.885, 25.613], [9.605, 0.051, 15.309], [3.65, 7.199, 23.798], [0.148, 7.199, 23.796], [8.9, 8.315, 24.08], [3.804, 8.517, 19.842], [8.846, 3.058, 22.054], [1.901, 3.068, 24.099], [8.9, 1.628, 25.621], [7.149, 7.199, 23.796], [7.151, 1.954, 23.805], [5.881, 9.758, 15.936], [5.389, 3.613, 21.92], [0.067, 4.165, 21.497], [5.402, 1.628, 25.622], [1.9, 9.69, 25.548], [3.6, 1.221, 15.715], [4.556, 5.559, 18.686], [3.645, 9.724, 23.594], [2.63, 6.435, 16.738], [7.889, 4.263, 12.909], [8.503, 0.618, 20.802], [3.236, 3.703, 15.218], [0.461, 1.288, 17.834], [8.628, 6.225, 14.835], [10.105, 3.954, 13.162], [8.915, 1.85, 19.309], [4.279, 7.945, 15.763], [9.902, 4.433, 11.185], [5.552, 9.15, 12.926], [5.651, 1.132, 13.91], [0.237, 6.098, 13.156], [1.342, 7.606, 18.731], [7.196, 5.076, 15.066], [6.904, 2.804, 19.901], [7.488, 1.612, 16.088], [3.754, 4.575, 17.085], [5.767, 0.518, 18.192], [1.309, 7.349, 12.119], [3.589, 3.171, 19.887], [0.355, 8.727, 13.566], [6.82, 8.77, 19.687], [6.1, 7.174, 14.612], [6.891, 6.168, 20.713], [9.505, 8.53, 14.949], [7.461, 5.295, 17.106], [8.462, 0.298, 18.194], [5.622, 1.387, 15.968], [4.985, 2.826, 17.587], [9.547, 1.951, 12.998], [1.095, 2.162, 15.118]]}, "structure_after_r2SCAN": {"cell_angstrom": [10.5, 10.5, 31.0], "elements": "Si O O O O Si O Si O O O O O O O O Si O O O O Si Si O Si Si Si Si O O O O O O O O O Si O O O Si Si O O O Si O Si Si Si Si O O Si O O O O O O O Si Si O O Si Si O Si O O O O O O O Hf O O O O O O Hf Hf Hf Hf Hf Hf Hf O O Hf Hf Hf Hf Hf Hf Hf Hf Hf Hf O O O O O Hf O O O Hf O O Hf O O O O O O O O O O O O O Hf O O Hf O O O O O Hf O O O O O O O O O O O U U U O O O O O U O O U O U O O O O O U O O U O O O", "tags": "00000110011001011111111110001000100000011011111001110100100101001111111022111212111212111222212111111221221221112122111222122212221122221112211211111111111111111111111111111111", "positions_angstrom": [[9.438, 1.567, 7.514], [3.667, 6.087, 7.674], [10.252, 8.343, 5.894], [7.912, 2.169, 7.667], [0.241, 3.894, 8.795], [6.359, 7.702, 13.187], [0.121, 2.01, 20.181], [0.986, 3.529, 7.422], [6.335, 0.138, 7.429], [7.262, 4.874, 10.374], [4.983, 0.568, 11.302], [3.45, 8.221, 9.197], [4.907, 9.695, 5.537], [1.059, 1.799, 11.114], [9.073, 8.654, 8.393], [1.579, 3.713, 12.674], [2.511, 1.82, 14.766], [2.95, 7.262, 14.138], [1.248, 5.87, 10.5], [6.211, 6.498, 12.108], [8.104, 2.324, 10.886], [6.628, 6.36, 10.55], [8.163, 6.378, 20.905], [1.949, 3.148, 17.739], [-0.032, 5.131, 9.827], [6.342, 1.71, 7.784], [2.511, 9.424, 8.607], [1.383, 8.343, 6.097], [9.295, 3.474, 15.007], [2.467, 2.821, 7.544], [5.47, 8.047, 7.477], [5.261, 2.635, 6.968], [5.766, 3.115, 11.642], [9.355, 0.16, 6.734], [1.267, 4.969, 6.748], [10.402, 2.577, 6.658], [9.43, 6.233, 9.134], [3.481, 10.419, 5.949], [10.253, 1.352, 8.908], [1.671, 10.219, 9.718], [5.34, 6.431, 9.607], [2.72, 5.62, 6.427], [0.933, 6.516, 17.228], [7.868, 8.212, 13.427], [5.725, 1.961, 9.281], [0.351, 7.577, 16.165], [2.283, 2.43, 11.927], [7.583, 8.795, 6.148], [6.082, 9.27, 6.613], [4.964, 2.067, 10.694], [5.833, 0.019, 12.555], [9.128, 7.71, 9.704], [2.229, 6.995, 5.663], [9.678, 0.094, 10.999], [9.071, 9.065, 6.805], [2.196, 9.582, 5.378], [-0.052, 5.233, 17.252], [1.453, 8.596, 7.703], [3.56, 4.339, 5.761], [7.598, 7.61, 10.25], [3.37, 10.364, 7.589], [10.176, 7.981, 10.896], [4.518, 7.212, 8.486], [3.714, 2.834, 6.448], [7.418, 0.196, 12.277], [4.776, 5.313, 15.98], [8.66, 1.071, 11.786], [7.274, 3.628, 11.4], [2.773, 1.524, 13.184], [0.448, 0.671, 10.162], [3.444, 2.627, 10.811], [3.457, 1.497, 5.518], [-0.148, 9.207, 23.576], [3.356, 1.433, 23.784], [2.385, 8.463, 11.688], [5.109, 8.097, 21.884], [5.282, 7.446, 17.673], [6.855, -0.039, 25.164], [5.219, 0.096, 21.147], [6.851, 9.207, 23.577], [8.093, 8.155, 16.494], [8.765, 6.379, 19.411], [1.614, 2.786, 22.043], [5.103, 6.368, 25.595], [7.031, 3.743, 21.431], [3.354, -0.041, 25.163], [8.818, 4.779, 18.171], [6.82, 9.3, 21.442], [1.937, 6.803, 20.418], [1.603, 7.798, 24.06], [8.604, 2.551, 24.08], [8.602, 3.925, 25.549], [1.605, 1.111, 25.6], [6.629, 8.974, 17.683], [5.104, 7.798, 24.06], [4.872, 1.43, 19.591], [9.751, 1.531, 16.072], [1.637, 1.586, 19.018], [5.076, 6.791, 19.665], [3.209, 3.904, 21.475], [3.496, 9.352, 21.37], [6.853, 5.218, 25.174], [3.353, 5.218, 25.174], [2.924, 8.655, 16.664], [8.603, 6.367, 25.595], [5.102, 9.172, 25.527], [3.662, 5.786, 20.948], [1.601, 3.925, 25.549], [5.104, 2.55, 24.081], [8.763, 5.201, 21.85], [8.824, 2.648, 17.644], [8.789, 3.71, 19.891], [-0.147, 5.217, 25.173], [1.186, 4.996, 20.854], [3.351, 3.958, 23.595], [-0.146, -0.039, 25.163], [6.021, 3.246, 15.034], [8.234, 7.766, 21.755], [1.801, 8.141, 21.838], [-0.148, 3.959, 23.594], [5.103, 3.926, 25.548], [6.854, 3.96, 23.594], [2.89, 0.254, 19.924], [-0.146, 1.436, 23.784], [8.606, 9.17, 25.528], [1.602, 6.367, 25.593], [9.385, -0.208, 15.308], [3.354, 6.681, 23.778], [-0.148, 6.681, 23.776], [8.604, 7.797, 24.06], [3.508, 8.067, 19.816], [8.556, 2.578, 22.025], [1.605, 2.55, 24.08], [8.604, 1.11, 25.602], [6.853, 6.681, 23.777], [6.855, 1.436, 23.786], [5.585, 9.392, 15.934], [5.091, 3.092, 21.867], [-0.209, 3.684, 21.497], [5.106, 1.11, 25.602], [1.604, 9.172, 25.528], [3.364, 0.714, 15.644], [4.407, 5.136, 18.631], [3.349, 9.206, 23.575], [2.396, 5.981, 16.707], [7.808, 4.133, 12.878], [8.193, 0.152, 20.782], [3.217, 3.218, 15.23], [0.229, 0.919, 17.766], [8.334, 6.018, 14.852], [10.011, 3.853, 13.16], [8.642, 1.417, 19.31], [4.005, 7.536, 15.749], [9.828, 4.352, 11.184], [5.452, 8.961, 12.753], [5.484, 0.851, 13.881], [0.066, 5.946, 13.257], [1.082, 7.127, 18.702], [6.92, 4.84, 15.01], [6.661, 2.34, 19.886], [7.234, 1.163, 16.096], [3.571, 4.15, 17.091], [5.528, 0.127, 18.205], [1.232, 7.241, 12.233], [3.312, 2.757, 19.842], [0.19, 8.6, 13.606], [6.568, 8.331, 19.669], [5.811, 6.955, 14.523], [6.613, 5.706, 20.704], [9.321, 8.279, 14.961], [7.239, 4.919, 17.051], [8.238, -0.119, 18.214], [5.383, 1.009, 15.945], [4.751, 2.415, 17.604], [9.476, 1.832, 12.982], [0.947, 1.853, 15.098]]}, "run_times": ["melt and quench of 2 cells with the learned potential PET-MAD, 64 runs (176 atoms): 2,322 to 5,152 s each on 4 vCPUs (AMD EPYC, Intel Xeon).", "r²SCAN relaxation, 127 runs (176 atoms): 468 to 9,899 s each on 16 vCPUs (AMD EPYC, Intel Xeon).", "HSE06 single point, 4 runs (176 atoms): 691 to 1,403 s each on 16 vCPUs (AMD EPYC, Intel Xeon)."]}